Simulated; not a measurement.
{"formula": "ThAu2Si2", "space_group": "I4/mmm", "property": "orbital make-up of the electronic states", "method": {"name": "r²SCAN, with Löwdin's projections of the states", "program": "our DFT code", "known_error": "In our tests on 61 crystals, our DFT code and VASP agreed within 0.05 eV on a centre and 1 point on a share nine times in ten, but another choice of orbitals often changes a share by 10 to 60% of itself, and typically moves a centre by 0.1 eV, or by 0.3 for an early metal's d and 0.7 for a metal's p."}, "notes": ["Our DFT code projects the states on free atoms' orbitals, made orthogonal by Löwdin's method, and our own script averages over energy, so counts and shares are approximate.", "A shell's centre is the mean energy of the middle 80% of its filled states, over all its element's atoms, and its marks are the means around their 10% and 90% points. Its count includes its share of the bonds, so a formally empty shell has one too.", "Energies are from the Fermi level, and states are counted down to −12 eV, or −17 for Th 6d and Si 3p. A shell may have gaps between its marks, so its centre is a mean and needn't be a level. Weight in a distant band can pull a mark far out, and the centre too.", "Densities of states are of both spins, and are converged to about 5%, except beside narrow peaks and in dips. Those at the Fermi level are averaged over about 0.1 eV, so beside a steep edge they take in its tail.", "The rest of the states lies in shells that aren't named, such as most elements' outer s, or in no orbital, as between the atoms. Most metals' empty p shells aren't projected on, so their neighbours' counts and shares take in part of that weight.", "The d shell of Th is wide enough to take in part of the neighbours' states, so its weight in the filled states and at the Fermi level can be too high.", "The f shell of Th is empty in the free atom, so its count is mixed in from other states, and its weight in the filled states and at the Fermi level depends much on the projection.", "These states are calculated without spin–orbit coupling, which would split Au 5d, Th 5f and Th 6d."], "structure": {"cell": {"a": 4.355, "c": 10.098}, "sites": [["Th", "2a", 0, 0, 0], ["Au", "4d", 0, 0.5, 0.25], ["Si", "4e", 0, 0, 0.3855]], "relaxed_in": "r²SCAN", "starting_structure": "a calculated one from the Materials Project"}, "values": {"filled_shells": {"Th 6d": {"electrons_per_atom": 2.8, "centre_eV": -3.54, "lower_mark_eV": -8.8, "upper_mark_eV": -0.8}, "Th 5f": {"electrons_per_atom": 0.6, "centre_eV": -2.03, "lower_mark_eV": -6.5, "upper_mark_eV": -0.2}, "Au 5d": {"electrons_per_atom": 9.5, "centre_eV": -6.03, "lower_mark_eV": -7.6, "upper_mark_eV": -3.9}, "Si 3p": {"electrons_per_atom": 3.0, "centre_eV": -4.44, "lower_mark_eV": -8.1, "upper_mark_eV": -1.3}}, "states_at_the_fermi_level_per_eV_per_atom": 0.3, "mean_states_per_eV_per_atom_in_ranges_from_the_fermi_level": {"−1.5 to 0 eV": 0.3, "−0.3 to 0 eV": 0.28, "0 to 0.3 eV": 0.27, "0 to 1.5 eV": 0.67}, "shares_at_the_fermi_level_percent": {"Th 5f": 26, "Th 6d": 24, "Si 3p": 22, "Au 5d": 9, "the rest": 19}, "states_at_the_fermi_level_per_eV_per_atom_of_its_element": {"Th 6d": 0.36, "Th 5f": 0.38, "Au 5d": 0.065, "Si 3p": 0.17}}, "ground_state": {"method": "r²SCAN", "program": "our DFT code", "energy_above_hull_meV_per_atom": 2, "magnetic_order": "none"}, "notes_on_the_results": {"notes": ["Within 1.5 eV of the Fermi level the density of states, per eV and atom and averaged over about 0.1 eV, is highest (1.73) at the upper end of that range. Within 1.5 eV of the Fermi level it is lowest (0.24) at −0.30 eV."]}, "run_times": {"this_property": ["Our DFT code, r²SCAN single point with density of states (5 atoms, 9×9×9 k-mesh, 17×17×17 k-mesh for the density of states): 25 s on 4 vCPUs (AMD EPYC)."]}}